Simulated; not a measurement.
{"formula": "La3BeTiS7", "space_group": "P6_3", "property": "magnetic ground state among collinear orders", "method": {"name": "r²SCAN", "program": "dft", "known_error": "On insulators without a U in our tests, it told rightly whether a magnet has a net moment or is an antiferromagnet in 124 of 135, missed measured ordered moments by 0.4 μB on average, and gave an order to 9 of 22 that really have none. Its competing phases and elements may have used one too. Put on one zero, their energies agreed within 0.13 meV per atom in nine of ten, but about one magnetic run in fifty ended in another state."}, "notes": ["The moments are spins alone, and a site's is that within a sphere whose radius is about 0.4 of its atom's shortest bond."], "caution": "Some of these results are doubtful; see the notes after them.", "values": {"magnetic_order": "antiferromagnetic", "kind_of_order_is_decided_in_this_method": false, "net_moment_μB_per_formula_unit": 0.0, "site_moments_μB": {"Ti": [0.44, -0.44]}, "list_of_orders": [{"order": "the ground state's order (spins opposed in all of the Ti–Ti pairs at 2.91 Å and 2/3 at 10.33 Å)", "energy_meV_per_magnetic_atom": -26}, {"order": "spins opposed in all of the Ti–Ti pairs at 2.91 Å and none at 10.33 Å", "energy_meV_per_magnetic_atom": -22}, {"order": "spins opposed in none of the Ti–Ti pairs at 2.91 Å and 2/3 at 10.33 Å (0.2 μB on Ti)", "energy_meV_per_magnetic_atom": -1.0}, {"order": "parallel spins (0.2 μB on Ti)", "energy_meV_per_magnetic_atom": 0}]}, "structure": {"cell": {"a": 10.312, "c": 5.852}, "sites": [["La", "6c", 0.1368, 0.3916, 0], ["Be", "2b", "1/3", "2/3", 0.4119], ["Ti", "2a", 0, 0, 0.2741], ["S", "2b", "1/3", "2/3", 0.7673], ["S", "6c", 0.0771, 0.2232, 0.527], ["S", "6c", 0.115, 0.597, 0.2834]], "relaxed_in": "r²SCAN", "starting_structure": "a calculated one from the Materials Project"}, "ground_state": {"method": "r²SCAN", "program": "dft", "energy_above_hull_meV_per_atom": 33}, "notes_on_the_results": {"notes": ["By their coarse meshes of k-points, the list's energies can be several meV off.", "The magnetic order is undecided, since the states that were compared may fill their orbitals differently. The values are for the one that ends lowest. Spins are opposed in all of the Ti–Ti pairs at 2.93 Å. The spins form alternating (102) layers, 2.8 Å apart.", "This is the lowest state found from 11 collinear starts. The list's distances and energies, per Ti, are from rougher runs with fewer k-points, on the structure relaxed from parallel spins. With the two compared states relaxed and with the full k-points, this state lies 31 meV per Ti below parallel spins. The list leaves out the state without moments, which lies at +12.4.", "The starting structure's symmetry leaves electrons in a partly filled degenerate level, which this order's lower symmetry splits. Parallel spins weren't found with it split alike, so the difference between the two isn't a coupling of spins alone.", "In its magnetic order, a distortion shifts atoms by up to 0.01 Å, which is averaged out in the structure that is given.", "Calculated moments can open a gap as narrow as this crystal's in one that is really a metal, as r²SCAN's do in TaSe₂, though a real gap may also be wider."]}}